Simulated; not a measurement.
{"material": "amorphous Ti₉₀Ge₁₀ oxide", "nominal_atomic_percent": {"Ge": 3.33, "O": 66.67, "Ti": 30.0}, "how_its_cells_were_made": "The learned potential PET-MAD-S 1.6 cooled 6 melts of about 100 atoms (starting temperature 2700 to 3300 K) at 60 to 73 K/ps, with its pressure corrected to DFT's, to 45% of their starting temperature, and then to 300 K in a few ps. VASP, in r²SCAN+rVV10 without spin, then relaxed each glass's atoms and volume at 0 K. Springs kept the hot anions from pairing. So fast a quench leaves more disorder than a real glass has, and the composition may really crystallise or unmix.", "cell": "Number 3 of 6. One cell's values scatter about the glass's.", "atoms_in_the_cell": {"Ge": 3, "O": 66, "Ti": 30}, "structure": {"method": "A learned potential's quench, last relaxed in r²SCAN+rVV10 by our DFT code.", "cubic_cell_side_angstrom": 10.489, "positions_angstrom": {"Ge": [[2.26, 2.02, 3.57], [3.54, 10.18, 0.87], [9.8, 1.45, 1.14]], "O": [[7.77, 9.17, 0.12], [4.01, 4.07, 0.59], [7.57, 3.65, 1.83], [4.76, 9.92, 2.1], [1.24, 8.14, 3.96], [7.26, 2.47, 7.31], [0.28, 2.19, 6.7], [9.51, 5.43, 1.47], [9.71, 6.31, 4.8], [8.09, 7.97, 5.67], [3.08, 6.58, 5.73], [1.88, 3.33, 4.68], [6.45, 0.53, 9.25], [1.35, 4.41, 0.34], [7.7, 5.13, 3.79], [1.09, 0.76, 3.97], [1.31, 5.46, 3.05], [9.47, 9.0, 3.48], [5.48, 1.95, 1.66], [2.12, 9.86, 1.75], [9.27, 3.38, 8.95], [1.87, 2.96, 8.58], [3.54, 1.17, 10.43], [3.95, 1.59, 3.97], [4.83, 7.53, 7.84], [5.97, 5.37, 1.51], [8.25, 1.65, 0.41], [4.43, 2.2, 8.41], [0.59, 1.83, 0.01], [5.87, 7.12, 5.67], [3.94, 7.1, 2.9], [2.7, 6.59, 0.57], [0.61, 7.63, 6.54], [9.64, 8.73, 8.72], [5.62, 5.17, 8.16], [1.1, 4.83, 6.46], [3.08, 5.86, 8.31], [4.36, 4.44, 3.29], [0.37, 7.7, 1.31], [3.96, 9.26, 9.89], [9.65, 3.74, 4.63], [3.85, 4.03, 6.46], [10.3, 9.89, 6.09], [7.39, 10.19, 6.92], [6.41, 3.29, 9.62], [2.24, 2.41, 1.92], [0.14, 5.93, 8.83], [5.28, 2.04, 6.08], [2.71, 1.4, 6.32], [6.0, 4.72, 5.72], [5.88, 10.45, 4.86], [7.1, 8.13, 8.23], [8.62, 1.39, 4.88], [7.36, 0.09, 2.6], [1.87, 8.03, 8.64], [9.12, 0.8, 8.61], [7.61, 7.49, 2.28], [8.27, 5.51, 7.05], [7.78, 5.91, 9.84], [5.05, 6.88, 10.41], [6.56, 2.48, 4.05], [9.77, 2.35, 2.6], [9.89, 10.21, 1.4], [1.29, 0.22, 8.38], [3.48, 9.34, 4.97], [4.77, 10.05, 7.26]], "Ti": [[0.34, 1.71, 8.6], [5.57, 3.3, 7.6], [4.58, 5.97, 6.67], [8.29, 3.12, 3.47], [4.07, 0.42, 5.67], [5.86, 3.5, 0.9], [10.36, 1.05, 5.34], [6.16, 8.7, 6.7], [9.85, 8.14, 5.08], [0.77, 5.85, 1.36], [2.18, 3.13, 6.76], [7.79, 5.71, 2.0], [2.98, 7.74, 4.32], [4.18, 5.8, 1.65], [5.01, 3.54, 4.63], [6.24, 6.64, 9.11], [0.58, 9.12, 7.8], [1.43, 6.31, 7.59], [0.64, 9.05, 2.38], [9.02, 5.17, 8.68], [0.51, 4.85, 4.64], [7.03, 1.18, 5.85], [8.06, 9.66, 8.92], [8.22, 9.19, 1.91], [4.7, 0.47, 8.94], [5.7, 0.69, 2.97], [7.68, 6.11, 5.43], [3.37, 7.35, 9.51], [2.4, 3.02, 0.21], [7.85, 2.14, 9.22]]}}, "density": {"method": "The volume that VASP's r²SCAN+rVV10 gave after the learned potential's quench.", "known_error": "It was 4% from the measured density (root mean square) in 45 oxide glasses and dense films.", "g_per_cm3": 3.9}, "thermal_conductivity": {"method": "Calculated by the harmonic theory of Allen and Feldman, in r²SCAN+rVV10 without spin, by our plane-wave PAW DFT code. That relaxed the cell's atoms again at its volume, to 0.003 eV/Å, and found its force constants by perturbation theory, at 500 eV and Γ. They were interpolated to 4×4×4 wavevectors, with the long-ranged forces of the Born charges. A mode's diffusivity sums its couplings to the others by the heat flux, and we gave that sum's delta function a Gaussian's standard deviation of 1.2 meV, which is four spacings of the lower half of the modes. The modes have Bose–Einstein statistics, and the structure is frozen at every temperature. Anharmonicity, the long free paths of sound waves, any electrons' heat and a film's interfaces are left out.", "known_error": "It usually reads low, and it failed its check on films. For about 55 bulk oxide glasses at room temperature, it gave a median 0.8 of the measured value, and 0.65 to 1.1 for eight in ten. About a quarter of those were measured as diffusivities, which we multiplied by our own heat capacities. For 19 oxide and nitride films the median was 0.8 too, but that range was 0.5 to 1.6, and it predicted the changes between one laboratory's films no better than assuming none. In–Zn and In–Ga–Zn oxides read 0.45 to 0.75, and no oxide of Hf or Zr could be checked. Other temperatures are nearly unchecked, and the cold values can be much lower still, as Si₃N₄'s was at 100 K.", "at_300_k_w_per_m_k": 1.11, "along_x_y_and_z_at_300_k_w_per_m_k": [1.09, 1.16, 1.06], "by_temperature_w_per_m_k": {"100 K": 0.51, "150 K": 0.737, "200 K": 0.901, "250 K": 1.02, "300 K": 1.11, "400 K": 1.22, "500 K": 1.28, "600 K": 1.32}}, "dielectric_response": {"method": "Perturbation theory in r²SCAN+rVV10 by our DFT code, on a shifted 2×2×2 mesh, with the ions' part from the harmonic modes at Γ. One soft mode can dominate that part in a cell.", "known_error": "These weren't themselves checked against measurements. In 356 oxide cells both constants were a median 2% above those of a method in VASP, whose static constant erred by about 25% against measured oxides. That one was 1.6 to 1.8 times too high for five of nine films with much La or Zr, and only 0.4 to 0.6 of the four highest measured constants, those of Nb₂O₅, SrTa₂O₆, LaLuO₃ and a bismuth borate.", "electronic_dielectric_constant": 5.22, "static_dielectric_constant": 26.0, "mean_born_charges_e": {"Ge": 4.07, "O": -2.57, "Ti": 5.25}}, "run_times": ["r²SCAN+rVV10 relaxation, perturbation theory with a field and Allen–Feldman sums in our DFT code (99 atoms): 579 s on 16 vCPUs (AMD EPYC)."]}